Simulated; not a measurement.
{"formula": "GdMnCl6", "space_group": "C2", "property": "band gap", "method": {"name": "HSE06, without phonons or spin–orbit coupling", "program": "dft", "known_error": "In our tests on 44 magnetic insulators of 3d metals, HSE06 missed the measured gap, mostly an edge of absorption, by 0.7 eV on average, and was usually too wide."}, "notes": ["The least direct gap is taken within one spin.", "HSE06's band edges were sought on its k-mesh, at points where the ground state's bands lie at or near their edges, and where its own levels pointed to a narrower gap. So a place that symmetry doesn't fix is usually taken from those bands, and is only rough.", "HSE06 can hold up moments and open a false gap in a compound that is really a metal, as many with one d electron or a mixed valence are.", "HSE06 with spin–orbit coupling isn't set up here for magnets.", "Coordinates of k are in the reciprocal axes of the conventional cell.", "The remaining notes are on the crystal's structure and ground state.", "r²SCAN+U+rVV10 can choose the wrong magnetic order, or give one to a crystal that really has none."], "caution": "The crystal's structure or ground state is in some doubt; see the notes after the results.", "values": {"band_gap_eV": 1.44, "gap_type": "indirect", "valence_top_at": "zone-boundary point k = (0, 1, 0)", "conduction_bottom_at": "near k = (0.32, 0, −0.27)", "least_direct_gap_eV": 1.62, "least_direct_gap_at": "near k = (0.35, 0, −0.4)", "band_gap_with_spin_orbit_eV": null, "sizes_of_the_largest_moments_within_atomic_spheres_μB": {"Gd": 6.95, "Mn": 3.73}}, "structure": {"cell": {"a": 6.359, "b": 11.506, "c": 6.085, "beta": 108.54}, "sites": [["Gd", "2a", 0, 0, 0], ["Mn", "2a", 0, 0.3228, 0], ["Cl", "4c", 0.2254, 0.3237, 0.773], ["Cl", "4c", 0.2299, 0.1702, 0.253], ["Cl", "4c", 0.2336, 0.4714, 0.2537]], "relaxed_in": "r²SCAN+U+rVV10 (U = 1.7 eV on Mn)", "starting_structure": "a calculated one from the Open Quantum Materials Database"}, "ground_state": {"method": "r²SCAN+U+rVV10", "program": "dft", "energy_above_hull_meV_per_atom": 59, "band_gap_eV": 0.41, "magnetic_order": "ferrimagnetic", "kind_of_order_is_decided_in_this_method": false}, "notes_on_the_results": {"notes": ["Both edges belong to the minority spin.", "The remaining notes are on the crystal's structure and ground state.", "The magnetic order is undecided, since the lowest states are too close to rank with confidence.", "The gap depends on the order: in r²SCAN+U+rVV10 and on the same k-points, another state, with opposed spins and no net moment, has a gap that is 0.12 eV wider."]}, "run_times": {"this_property": ["HSE06 single point with band energies (8 atoms, 36 k-points, bands at 7 k-points, spin-polarised): 28 s on 16 vCPUs (Intel Xeon)."]}}